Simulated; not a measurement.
{"formula": "ScGeMoO6", "space_group": "P4_2nm", "property": "lattice thermal conductivity", "of": {"temperature_K": 600}, "method": {"name": "the phonons' Boltzmann equation with three-phonon, four-phonon and isotope scattering but none by spins, and wave-like tunnelling between branches, on forces from r²SCAN+U", "program": "The DFT code, phono3py 4.13 and FourPhonon 1.3, with our own scripts for the force constants", "known_error": "In our test of r²SCAN near 300 K on 7 crystals with such strongly damped phonons, it was typically a factor of 1.4 from the measured value, and mostly too low. None of those was a metal or a magnet, or held hydrogen."}, "notes": ["The crystal is taken as perfectly ordered, and any mixing of its elements on one kind of site, as in a solid solution, would usually lower the conductivity, and greatly if their masses differ widely.", "The conductivity is a mean over directions, for the perfect lattice as it is at 0 K, whether or not that survives to this temperature.", "The force constants were fitted to the forces in 78 randomly displaced supercells, with Born charges found by perturbation theory with PBEsol+U, on the crystal as relaxed in that, with a U of 4.38 eV on Mo.", "The forces are those of the antiferromagnetic state that was calculated, at 0 K. Heat that the spins carry is left out, and so is their scattering of phonons. That scattering would lower the lattice's part, above all where the spins are disordered. In our test at 300 K, MnF₂, MnO and MnTe, and NiO and Fe₂O₃ with a U, came out at 0.7 to 1.4 times their measured conductivities, but Cr₂O₃ at 3.4 times.", "The strongest bonds set the cubic forces' share, which says little of a loosely held atom.", "The carriers' medians are weighted by the heat that each mode carries, and that of the free path needn't be the product of the other two. These medians follow whichever modes still carry the heat, so more scattering can raise them.", "Branches are counted from the lowest at each wavevector.", "The phonons' mesh has 405 wavevectors, and a listed mode's share of the heat is that of all its equivalent wavevectors together. The modes nearest Γ also stand for the longer waves that the mesh misses, so their shares, and those of the lowest frequencies, depend on the mesh.", "Tunnelling between branches is in the conductivity, and is left out of the shares of the heat and of the medians.", "The heat capacity and the diffusivity too are the vibrations' alone.", "Wavevectors q are in the reciprocal axes of the conventional cell.", "The remaining notes are on the crystal's structure and ground state.", "The gap in r²SCAN+U may be too narrow, but a U on Mo or W can also open a gap in a crystal that is really a metal.", "r²SCAN+U can choose the wrong magnetic order, or give one to a crystal that really has none.", "A U can give moments to a compound with one d electron that really has none, as it does the metal SrVO₃, and VO₂, whose ions really pair."], "caution": "Some of these results are doubtful; see the notes after them.", "structure": {"cell": {"a": 4.59, "c": 9.198}, "sites": [["Sc", "2a", 0, 0, 0], ["Ge", "2a", 0, 0, 0.3373], ["Mo", "2a", 0, 0, 0.6687], ["O", "4c", 0.1839, 0.1839, 0.4988], ["O", "4c", 0.2036, 0.2036, 0.1845], ["O", "4c", 0.2101, 0.2101, 0.8319]], "relaxed_in": "r²SCAN+U (U = 2.7 eV on Mo)", "starting_structure": "a calculated one from the Alexandria database"}, "values": {"conductivity_W_per_m_K": 5.6, "conductivity_by_axis_W_per_m_K": {"a": 5.6, "b": 5.6, "c": 5.5}, "isotopically_pure_conductivity_W_per_m_K": 5.6, "conductivity_in_100_nm_grains_W_per_m_K": 4.6, "conductivity_by_axis_within_one_100_nm_grain_W_per_m_K": {"a": 4.6, "b": 4.6, "c": 4.5}, "frequency_below_which_heat_is_carried_in_100_nm_grains_cm-1": {"50%": 115, "90%": 293}, "percent_of_heat_by_the_lowest_three_branches_in_100_nm_grains": 57, "lattice_thermal_diffusivity_mm2_per_s": 1.6, "isochoric_heat_capacity_MJ_per_m3_K": 3.52, "heat_carriers": {"median_free_path_nm": 14, "median_speed_km_per_s": 4.1, "median_lifetime_ps": 2.9, "percent_of_heat_capacity_that_carries_half_the_heat": 0.78}, "frequency_below_which_heat_is_carried_cm-1": {"50%": 92, "90%": 261}, "percent_of_heat_by_frequency_cm-1": {"0 to 50": 15, "50 to 100": 38, "100 to 150": 21, "150 to 200": 11, "200 to 250": 4, "250 to 300": 4, "300 to 350": 2, "over 350": 5}, "percent_of_heat_by_branch": {"1": 27, "2": 19, "3": 20, "4": 5, "5": 4, "6": 2, "7 to 54": 23}, "modes_that_carry_the_most_heat": [{"branch": 3, "at": "q = (1/9, 0, 0)", "equivalent_wavevectors": 4, "frequency_cm-1": 61, "speed_km_per_s": 7.4, "lifetime_ps": 10, "percent_of_heat": 5.0}, {"branch": 3, "at": "q = (1/9, 0, 1/5)", "equivalent_wavevectors": 8, "frequency_cm-1": 90, "speed_km_per_s": 8.1, "lifetime_ps": 4.7, "percent_of_heat": 4.5}, {"branch": 1, "at": "q = (1/9, 0, 1/5)", "equivalent_wavevectors": 8, "frequency_cm-1": 46, "speed_km_per_s": 4.1, "lifetime_ps": 17, "percent_of_heat": 4.3}, {"branch": 1, "at": "q = (1/9, 0, 0)", "equivalent_wavevectors": 4, "frequency_cm-1": 36, "speed_km_per_s": 4.4, "lifetime_ps": 24, "percent_of_heat": 4.2}, {"branch": 3, "at": "q = (0, 0, 1/5)", "equivalent_wavevectors": 2, "frequency_cm-1": 66, "speed_km_per_s": 8.9, "lifetime_ps": 13, "percent_of_heat": 4.1}, {"branch": 2, "at": "q = (1/9, 0, 1/5)", "equivalent_wavevectors": 8, "frequency_cm-1": 59, "speed_km_per_s": 5.4, "lifetime_ps": 5.7, "percent_of_heat": 2.5}, {"branch": 2, "at": "q = (1/9, 0, 0)", "equivalent_wavevectors": 4, "frequency_cm-1": 51, "speed_km_per_s": 6.1, "lifetime_ps": 7.1, "percent_of_heat": 2.5}, {"branch": 1, "at": "q = (2/9, 1/9, 0)", "equivalent_wavevectors": 8, "frequency_cm-1": 73, "speed_km_per_s": 6.5, "lifetime_ps": 4.7, "percent_of_heat": 2.3}], "heat_capacity_weighted_anharmonic_linewidth_percent_of_frequency": 4.5, "cubic_forces_at_classical_thermal_displacements_percent_of_harmonic": 19, "four_phonon_percent_of_heat_carrying_phonons_scattering": 8, "tunnelling_percent_of_conductivity": 20}, "ground_state": {"method": "r²SCAN+U", "program": "dft", "energy_above_hull_meV_per_atom": 51, "magnetic_order": "antiferromagnetic"}, "notes_on_the_results": {"notes": ["The conductivity would be 7% higher without four-phonon scattering, and unchanged in the relaxation-time approximation.", "Our own correction for the longest sound waves, which phono3py's mesh samples poorly, gives 12% of the conductivity.", "The grains' walls are taken to scatter every phonon. The conductivity in grains includes 1.1 W/(m K) of tunnelling, which was calculated again with the walls' scattering added to the modes' widths. The values by axis within one grain include tunnelling.", "Tunnelling isn't calculated again for the mean values without four-phonon scattering and with one isotope of each element, but is held at 1.1 W/(m K).", "By the fitted force constants, the lowest optical mode at Γ is 112 cm⁻¹, moving the atoms mostly perpendicular to c, with 57% of its kinetic energy on Mo, 25% on Ge and 10% on Sc; and the lowest mode of the waves that double the cell, at Z, is 71 cm⁻¹, moving the atoms mostly perpendicular to c, with 34% of its kinetic energy on Mo, 27% on Ge, 21% on Sc and 18% on O. A mode can be low because its atoms are heavy, so these shares needn't show which atom is held most loosely.", "At 600 K its phonons are strongly damped. Heat then also shifts their frequencies, which is left out, and can change the value by a third or more.", "A separate calculation of its harmonic spectrum, by frozen waves, found no imaginary mode at its own wavevectors."]}, "run_times": {"this_property": ["Drawing of randomly displaced supercells: 2 s on 4 vCPUs (AMD EPYC).", "r²SCAN+U single point, 82 runs (spin-polarised): from 13 s (54 atoms, 6 k-points) to 61 s (90 atoms, 2×2×2 k-mesh) on 16 vCPUs (AMD EPYC), summing to 41 min.", "PBEsol+U single point, 5 runs (18 atoms, spin-polarised): from 13 s (32 k-points, light settings) to 38 s (192 k-points) on 4 vCPUs (AMD EPYC), summing to 1.7 min.", "PBEsol+U search for the lowest filling of the orbitals, 2 runs (18 atoms, 16 k-points, spin-polarised, light settings): 9 to 58 s each on 4 vCPUs (AMD EPYC).", "PBEsol+U relaxation (18 atoms, 75 k-points, spin-polarised, 6 steps): 12 s on 16 vCPUs (AMD EPYC).", "PBEsol+U single point with band energies, 2 runs (18 atoms, 192 k-points, spin-polarised): 19 s (bands at 31 k-points) and 21 s (bands at 88 k-points) on 16 vCPUs (AMD EPYC).", "PBEsol+U DFPT permittivity and Born charges with their ground state (18 atoms, 72 k-points, further k-points of its own for the field's response, spin-polarised): 39 s on 16 vCPUs (AMD EPYC).", "phono3py and FourPhonon, phonon Boltzmann transport with three-phonon scattering and randomly sampled four-phonon processes, after a fit of force constants to given forces (18 atoms, 405 three-phonon q-points): 2.9 min on 16 vCPUs (AMD EPYC).", "Together these used 12 vCPU-hours."]}}